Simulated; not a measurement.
{"formula": "V2O5", "space_group": "P2_1/m", "property": "point defect", "of": {"defect": "F on O's site", "site": ["O", "2e", 0.6765, 0.25, 0.0038]}, "method": {"name": "r²SCAN+rVV10 supercell at one k-point, searched from several starting structures in PBEsol, corrected for its size, and set against HSE06's band edges", "program": "VASP 6.6.1, with our DFT code for the band edges and the permittivity, and pydefect 0.10.1 for the correction", "known_error": "Twenty donors' levels were 0.15 eV from measured ones on average, but the seven deeper than 0.1 eV were 0.4 off and the worst 1.4; formation energies were 0.5 eV off for Schottky and Frenkel pairs, nearly all in halides, and a like calculation of neutral oxygen vacancies was 0.8 eV off."}, "notes": ["Charges from +1 to −1 were calculated, in a supercell of 84 atoms whose images lie 10.0 Å apart. There, at one mean-value k-point, away from Γ, VASP relaxed nine defect structures with PBEsol, and then, with r²SCAN+rVV10, the best at each charge that the defect held. A relaxation stops, often at its first step in the second functional, once it is predicted to gain under 4 meV more in the first or 8 meV in the second, and that gain is counted. One that runs out of steps may have up to 50 meV left. The size correction (after Kumagai and Oba) uses a static permittivity of 6 to 48 by axis. Of three sites it is on the one that is lowest at a charge of +1, by 0.16 and 0.25 eV in PBEsol. Its other charges were started only there, and on another site its levels may differ. Of the five sites that O has, only three were calculated.", "Only the nearest neighbours are listed, so longer bonds may be left out. In such a compound of V, HSE06's gap may be too wide as well as too narrow, and the levels' depths err with it. The edges' error also passes into the formation energies of charged states, and of those with a shallow or localised carrier.", "The remaining notes are on the crystal's structure and ground state.", "The measured crystal that matches it was made under high pressure, and may be only metastable at normal pressure.", "A real form can lie above another if it is made at high pressure or temperature. DFT can also misrank two forms, as r²SCAN puts rutile above anatase, and hcp Co above bcc.", "The gap in r²SCAN+rVV10 is typically 20 to 30% too narrow, by our tests."], "caution": "Some of these results are doubtful; see the notes after them.", "values": {"host_band_gap_eV": 2.89, "stable_charges": [1, 0], "further_charges_may_be_stable": true, "transition_levels": [{"charges": "+1/0", "above_valence_band_eV": null, "below_conduction_band_eV": null}], "formation_energy_with_fermi_level_at_valence_band_top_eV": {"+1": -1.94, "0": null}, "formation_energy_with_fermi_level_in_mid_gap_eV": -0.49, "growth_for_these_energies": {"chemical_potentials_from_elements_at_0_K_eV": {"F": -2.52, "O": -1.04}, "in_equilibrium_with": ["solid V₃O₇ from the Materials Project", "solid VOF₂ from our own calculations"]}, "unpaired_electrons": {"+1": 0, "0": 1}}, "structure": {"cell": {"a": 6.261, "b": 3.537, "c": 7.043, "beta": 90.46}, "sites": [["V", "2e", 0.1953, 0.25, 0.4002], ["V", "2e", 0.742, 0.25, 0.2181], ["O", "2e", 0.0369, 0.25, 0.1983], ["O", "2e", 0.261, 0.25, 0.6958], ["O", "2e", 0.4397, 0.25, 0.3242], ["O", "2e", 0.6765, 0.25, 0.0038], ["O", "2e", 0.8542, 0.25, 0.5325]], "relaxed_in": "r²SCAN+rVV10", "starting_structure": "a measured one from the Crystallography Open Database"}, "ground_state": {"method": "r²SCAN+rVV10", "program": "our DFT code", "energy_above_hull_meV_per_atom": 16, "magnetic_order": "none"}, "notes_on_the_results": {"notes": ["Aligned by the mean electrostatic potential, HSE06's valence-band top lies 0.61 eV below r²SCAN+rVV10's, and its conduction-band bottom 0.52 eV above r²SCAN+rVV10's, whose gap is 1.76 eV with the supercell's settings. Unless it is said below, a deep level stays put while those edges move, so its depth changes by that edge's shift.", "It isn't known whether the defect can turn negative.", "At a charge of +1, it has 1 V at 1.72 Å, where O had 1 V at 1.56 Å. At a charge of 0 the defect has the localised electron. 43% of its orbital is on one V, with 31% in all on three more V nearby. The first V's bond to F, of 1.72 Å, hardly changes, and its 5 bonds to O, of 1.73 to 2.09 Å, change by between −0.06 and +0.05 Å.", "By these energies the crystal can't form from O₂ at 1000 K and 1 bar (−1.10 eV for O), so the growth that needs the least of that gas is taken, whether or not it is the best.", "The following capture's numbers are only for information, and aren't settled, since the energy of one of its two charges isn't. At a charge of 0 the defect can capture a hole from the valence-band top, which frees 2.53 eV. The atoms then move, by 1.0 amu^½ Å in mass-weighted distance, and give 0.38 eV to phonons, so the emission peaks at 2.15 eV. Of that relaxation, 0.21 eV is the correction for the cell's size, mostly for the ions' polarisation beyond it. The motion and its forces are only those within the cell. By the forces that set off that motion, the phonons' mean energy is 83 meV, and so the Huang–Rhys factor is 4.6. That makes the band 0.42 eV wide at half its height in the cold, and 0.44 eV at 300 K. The two states' parabolas cross 3.0 eV up, which is the classical barrier to capture without light. Any error in HSE06's gap passes into these energies.", "At a charge of −1 the extra electrons spread widely from each of the search's usual starting structures that settled in PBEsol, whose conduction band lies too low. So three distorted starting structures were relaxed again at a k-point where that band lies 0.33 eV higher. None gave a settled structure with those electrons localised in the gap. A DX centre isn't ruled out.", "At a charge of 0 the electron is loosely trapped. In our tests such ones came out up to 1.1 eV deeper than in HSE06, so that charge's energy and levels aren't settled.", "These numbers aren't settled, and are only for information. With the Fermi level at the valence-band top, the formation energy came out at 0.59 eV at a charge of 0. A localised carrier's energy is from an orbital of the distorted cell without it, and moves with its band edge from r²SCAN to HSE06. Counted from the valence-band top, the runs put the level (+1/0) at 2.53 eV.", "With the Fermi level less than 1.94 eV above the valence-band top its energy is below zero, so it would form until it had pushed the Fermi level back.", "The remaining notes are on the crystal's structure and ground state.", "The crystal lies 16 meV per atom above another structure of this formula, one from our own calculations in space group P4/n."]}, "run_times": {"this_property": ["Our DFT code, r²SCAN single point, 2 runs (14 atoms): 8 s (60 k-points) and 17 s (252 k-points) on 4 vCPUs.", "Our DFT code, r²SCAN single point with band energies (14 atoms, 60 k-points, bands at 137 k-points): 7 s on 16 vCPUs (AMD EPYC).", "Our DFT code, r²SCAN single point with band energies, 4 runs (14 atoms): from 6 s (60 k-points, bands at 10 k-points) to 11 s (108 k-points, bands at 4 k-points) on 4 vCPUs, summing to 37 s.", "Our DFT code, HSE06 single point with band energies (14 atoms, 72 k-points, bands at 6 k-points): 93 s on 16 vCPUs (AMD EPYC).", "Our DFT code, r²SCAN DFPT Γ-point phonons, permittivity and Born charges with their ground state (14 atoms, 96 k-points, further k-points of its own for the field's response): 23 s on 16 vCPUs (AMD EPYC).", "pydefect, finite-size charge corrections, 11 runs: 2 to 3 s each on 4 vCPUs (AMD EPYC), summing to 27 s.", "Its runs, timed or not, include those on the perfect crystal, and any on an element, but not those behind its hull of competing phases."]}}